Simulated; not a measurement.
{"formula": "Ce3CuGeS7", "space_group": "P6_3", "property": "band gap and magnetic moments under pressure", "method": {"name": "r²SCAN, from cells of slightly less and more volume with the shape and atoms relaxed, at 0 K", "program": "dft", "known_error": "In our tests of r²SCAN on nine mostly stiff crystals without moments, the gap's dE/d ln V was on average 1.0 eV from the measured one and its dE/dP 7 meV per GPa, though a soft crystal's error per GPa can be many times that, and those tests say nothing of a magnet's slopes."}, "notes": ["The remaining notes are on the crystal's structure and ground state.", "r²SCAN leaves the 4f electron of trivalent Ce at the Fermi level, which can make an insulator a metal. A partly filled 4f shell has several states in r²SCAN, and a calculation can end in one that is up to 0.1 eV per atom above the lowest.", "r²SCAN can choose the wrong magnetic order, or give one to a crystal that really has none."], "caution": "Some of these results are doubtful; see the notes after them.", "structure": {"cell": {"a": 10.253, "c": 5.893}, "sites": [["Ce", "6c", 0.1285, 0.3569, 0], ["Cu", "2a", 0, 0, 0.032], ["Ge", "2b", "1/3", "2/3", 0.4169], ["S", "2b", "1/3", "2/3", 0.7883], ["S", "6c", 0.0896, 0.249, 0.5203], ["S", "6c", 0.1057, 0.5836, 0.2678]], "relaxed_in": "r²SCAN", "starting_structure": "a calculated one from the Materials Project"}, "values": {"gap_slope_with_pressure_meV_per_GPa": null, "gap_slope_with_log_volume_eV": null, "least_direct_gap_slope_with_log_volume_eV": 1.35, "log_moment_slope_with_log_volume": 0.18, "hydrostatic_bulk_modulus_GPa": 63.6}, "ground_state": {"method": "r²SCAN", "program": "dft", "energy_above_hull_meV_per_atom": 0, "band_gap_eV": 0.82, "magnetic_order": "ferromagnetic", "kind_of_order_is_decided_in_this_method": false}, "notes_on_the_results": {"notes": ["With 2% less and more volume (steps of 0.02 in ln V), and the shape and atoms relaxed, in the same magnetic order, the pressure changes by +1.32 and −1.22 GPa, which is a bulk modulus of 63.6 GPa. Each 1% of volume changes a by 0.29% and c by 0.42%.", "The r²SCAN gap changes by −44 meV when squeezed and by +29 meV when stretched. Those make no single slope. The squeezed side alone gives a dE/d ln V of 2.20 eV and the stretched side 1.46, and neither counts as a result.", "The least direct gap changes by −31 meV when squeezed and by +23 meV when stretched, so its dE/d ln V is 1.35 eV and its dE/dP is −21.2 meV per GPa.", "The integral of the spin density's size, which is 0.28 μB per atom, changes by −0.45% when squeezed and by +0.26% when stretched, so d ln m/d ln V is 0.18. The net moment doesn't change.", "Its elastic constants didn't settle whether the structure is mechanically stable, and these results are for it with its symmetry kept.", "The remaining notes are on the crystal's structure and ground state.", "The magnetic order is undecided, since the runs disagree on how the lowest states rank.", "Beside the open 4f shell of trivalent Ce, the gap in r²SCAN usually opens at the 4f levels, and one of this size was typically a third of HSE06's in our tests."]}, "run_times": {"this_property": ["r²SCAN relaxation in a fixed cell, with its SCF unconverged, 5 runs (24 atoms, 112 k-points, spin-polarised): 5.7 to 7.6 min each on 16 vCPUs (AMD EPYC), summing to 33 min.", "r²SCAN relaxation in a fixed cell, 5 runs (24 atoms, 112 k-points, spin-polarised): from 18 min (2 steps) to 39 min (7 steps) on 16 vCPUs (AMD EPYC), summing to 2.4 h.", "r²SCAN single point with band energies, 3 runs (24 atoms, 112 k-points, spin-polarised): from 12 min (bands at 36 k-points) to 24 min (bands at 35 k-points) on 16 vCPUs (AMD EPYC), summing to 51 min.", "Together these used 61 vCPU-hours."]}}